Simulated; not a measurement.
{"guest": "In", "face": "NiSi₂(111)", "about": "In in place of Si, from the face inwards. That bears on whether it gathers at the face of a growing film of NiSi2, or is buried in it. The face was cut from the crystal with a = 5.44 Å, with Si outermost.", "method": "Plane-wave PAW DFT in VASP 6.6.1, with its usual datasets at 450 eV. rev-vdW-DF2 made the structures, from the proposals of the learned potential PET-MAD. RPBE, BEEF-vdW and r²SCAN+rVV10 are single points on those, with all lengths scaled to each one's own lattice. The face is an ideal one, in a small cell with no other defect, and energies are electronic unless they say otherwise. The slab is Ni16Si32, 10.9 Å thick with its lowest 16 atoms held, in a cell of 0.51 nm² by 24.5 Å. Its k-mesh is 3×3 for structures and 5×5 for energies, which are extrapolated from a Gaussian smearing of 0.2 eV, and have a dipole correction. The slab's runs have no spin, and each state was tested for a magnet from one start in rev-vdW-DF2. Against rev-vdW-DF2's, lengths are +0.8% in RPBE, +0.3% in BEEF-vdW, -1.0% in r²SCAN+rVV10. The guest is counted from InH3 less 3/2 H2, in the gas, and the atom that it replaces from solid Si, which needn't be in equilibrium with this compound.", "search": "One Si atom was replaced in each of 4 of its planes. At each site, PET-MAD relaxed 32 starts up to 1.5 Å off the site, and DFT the lowest one or two that stayed within 2.4 Å of it and left the other atoms on theirs. Any structure in which whole planes of the film had slid was set aside, even if lower, since these values are for the unfaulted film. The guest may be lower between the atoms, on top of the face, or where a neighbour has filled the site, none of which is sought here, and nor is any barrier.", "known_errors": ["Our check against measurements, mostly quoted ones, had only lone atoms in pure metals, with no halogen and only two on a lattice site. It added the interstitials' zero-point energies. For the deepest H's energy against the enthalpy of solution in the bulk, in 14 cases (H), rev-vdW-DF2 was off by a mean 0.11 eV (24% of their mean size), and by 21% in the changes between them, which met our mark. The first figure is 42% in RPBE, 52% in BEEF-vdW and 23% in r²SCAN+rVV10. For the face's state against the deepest, beside the enthalpy of segregation, in 15 cases (C, S, Si and H), rev-vdW-DF2 was off by a mean 0.29 eV (23% of their mean size), and by 56% in the changes between them, which missed our mark. The first figure is 25% in RPBE, 25% in BEEF-vdW and 30% in r²SCAN+rVV10. Those on a lattice site were off by 0.70 eV (50%) and 0.75 eV (79%), against measurements that we had marked beforehand as weak.", "In random samples, the differences between a case's states and tops moved by a mean 0.01 eV (1% of their mean size) and at most 0.10 eV, in 174 cases, with two more k-points each way in rev-vdW-DF2. Lone atoms' formation energies then moved by a mean 0.01 eV (1% of their mean size) and at most 0.14 eV, in 171 cases. The Bader charges' grid wasn't tested.", "Our DFT code, a second code with its own datasets, differed on the energies between states and tops by a mean 0.02 eV (1% of their mean size) and at most 0.14 eV, in 122 cases, and in r²SCAN+rVV10 by a mean 0.02 eV (1% of their mean size) and at most 0.15 eV, in 122 cases. It didn't repeat the formation energies.", "On lattice sites, a larger slab moved those differences in rev-vdW-DF2 by a mean 0.11 eV (13% of their mean size) and at most 0.53 eV, in 18 cases, and the formation energies by a mean 0.09 eV (5% of their mean size) and at most 0.59 eV, in 20 cases.", "Between the atoms, a larger slab moved those differences in rev-vdW-DF2 by a mean 0.08 eV (4% of their mean size) and at most 0.37 eV, in 9 cases, and the formation energies by a mean 0.05 eV (4% of their mean size) and at most 0.20 eV, in 9 cases.", "With three times the starts, on the same potential, 1 of 119 states and 1 of 15 tops were new or over 0.05 eV lower."], "sites": [{"site_under_the_outermost_atoms_Å": 0.0, "the_guest_lies": "in the site", "formation_energy_eV": {"rev-vdW-DF2": -2.26, "RPBE": -1.82, "BEEF-vdW": -2.21, "r²SCAN+rVV10": -2.15, "range": "0.44 eV, 21% of their mean size", "signs": "agree"}, "energy_over_that_at_4.6_Å_eV": {"rev-vdW-DF2": -1.02, "RPBE": -1.07, "BEEF-vdW": -1.16, "r²SCAN+rVV10": -1.0, "range": "0.16 eV, 15% of their mean size", "signs": "agree"}, "in_rev-vdW-DF2": {"move_off_the_site_Å": 0.65, "height_over_the_clean_face's_outermost_atoms_Å": 0.65, "nearest_neighbours_Å": {"Ni": [2.65, 2.65, 2.66], "Si": [3.03, 3.03, 3.03]}, "bader_charge_e": 0.43, "largest_move_of_a_film_atom_Å": 0.05, "it_and_its_neighbours_Å": "In 0.00 0.00 0.65; Ni -1.96 1.13 -0.73; Ni 0.00 -2.27 -0.73; Ni 1.96 1.13 -0.73; Si -1.91 -1.10 -1.43; Si 0.00 2.20 -1.43; Si 1.91 -1.10 -1.43"}}, {"site_under_the_outermost_atoms_Å": 1.4, "the_guest_lies": "in the site", "formation_energy_eV": {"rev-vdW-DF2": -0.87, "RPBE": -0.35, "BEEF-vdW": -0.66, "r²SCAN+rVV10": -0.67, "range": "0.52 eV, 82% of their mean size", "signs": "agree"}, "energy_over_that_at_4.6_Å_eV": {"rev-vdW-DF2": 0.37, "RPBE": 0.39, "BEEF-vdW": 0.39, "r²SCAN+rVV10": 0.48, "range": "0.11 eV, 27% of their mean size", "signs": "agree"}, "in_rev-vdW-DF2": {"move_off_the_site_Å": 0.01, "height_over_the_clean_face's_outermost_atoms_Å": -1.43, "nearest_neighbours_Å": {"Ni": [2.48, 2.48, 2.48, 2.52], "Si": [2.75, 2.75, 2.75, 2.75, 2.75, 2.75]}, "bader_charge_e": 0.44, "largest_move_of_a_film_atom_Å": 0.19, "it_and_its_neighbours_Å": "In 0.00 0.00 -1.43; Ni 0.00 2.33 -0.57; Ni -2.01 -1.16 -0.57; Ni 2.01 -1.16 -0.57; Ni 0.00 0.00 -3.95; Si -1.95 -1.13 -3.00; Si 0.00 2.25 -3.00; Si 1.95 -1.13 -3.00; Si -1.98 1.14 0.11; Si 1.98 1.14 0.11; Si 0.00 -2.28 0.11"}}, {"site_under_the_outermost_atoms_Å": 3.0, "the_guest_lies": "in the site", "formation_energy_eV": {"rev-vdW-DF2": -1.29, "RPBE": -0.8, "BEEF-vdW": -1.11, "r²SCAN+rVV10": -1.21, "range": "0.49 eV, 44% of their mean size", "signs": "agree"}, "energy_over_that_at_4.6_Å_eV": {"rev-vdW-DF2": -0.05, "RPBE": -0.06, "BEEF-vdW": -0.07, "r²SCAN+rVV10": -0.06, "range": "0.02 eV, of values near zero", "signs": "agree"}, "in_rev-vdW-DF2": {"move_off_the_site_Å": 0.1, "height_over_the_clean_face's_outermost_atoms_Å": -2.94, "nearest_neighbours_Å": {"Ni": [2.49, 2.49, 2.49, 2.51], "Si": [2.76, 2.76, 2.76, 2.8, 2.8, 2.8]}, "bader_charge_e": 0.52, "largest_move_of_a_film_atom_Å": 0.29, "it_and_its_neighbours_Å": "In 0.00 0.00 -2.94; Ni 2.01 1.16 -3.83; Ni 0.00 -2.32 -3.83; Ni -2.01 1.16 -3.83; Ni 0.00 0.00 -0.43; Si -1.95 1.13 -1.36; Si 1.95 1.13 -1.36; Si 0.00 -2.26 -1.36; Si 1.95 -1.12 -4.61; Si 0.00 2.25 -4.61; Si -1.95 -1.12 -4.61"}}, {"site_under_the_outermost_atoms_Å": 4.6, "the_guest_lies": "in the site", "formation_energy_eV": {"rev-vdW-DF2": -1.24, "RPBE": -0.74, "BEEF-vdW": -1.05, "r²SCAN+rVV10": -1.15, "range": "0.50 eV, 48% of their mean size", "signs": "agree"}, "in_rev-vdW-DF2": {"move_off_the_site_Å": 0.06, "height_over_the_clean_face's_outermost_atoms_Å": -4.56, "nearest_neighbours_Å": {"Ni": [2.49, 2.49, 2.49, 2.5], "Si": [2.76, 2.76, 2.76, 2.76, 2.76, 2.76]}, "bader_charge_e": 0.48, "largest_move_of_a_film_atom_Å": 0.21, "it_and_its_neighbours_Å": "In 0.00 0.00 -4.56; Ni 0.00 2.34 -3.69; Ni 2.03 -1.17 -3.69; Ni -2.03 -1.17 -3.69; Ni 0.00 0.00 -7.06; Si -1.95 1.13 -2.96; Si 1.95 1.13 -2.96; Si 0.00 -2.25 -2.96; Si 0.00 2.26 -6.15; Si 1.96 -1.13 -6.15; Si -1.96 -1.13 -6.15"}}], "doubts": ["Some of these results are doubtful; see the notes after them."], "notes_on_the_results": {"doubts": ["The state at 1.4 Å isn't the lowest that was found. A structure with the guest over 2.4 Å from the site lies 0.41 eV lower, in rev-vdW-DF2 on the structures' mesh, and such structures weren't sought for themselves."]}, "run_times": ["rev-vdW-DF2 single points on a crystal at several volumes in VASP, 2 runs (2 to 3 atoms): 395 to 471 s each on 16 vCPUs (AMD EPYC).", "RPBE single points on a crystal at several volumes in VASP, 2 runs (2 to 3 atoms): 23 to 51 s each on 16 vCPUs (AMD EPYC).", "BEEF-vdW single points on a crystal at several volumes in VASP, 2 runs (2 to 3 atoms): 395 to 430 s each on 16 vCPUs (AMD EPYC).", "r²SCAN+rVV10 single points on a crystal at several volumes in VASP, 2 runs (2 to 3 atoms): 172 to 367 s each on 16 vCPUs (AMD EPYC).", "a search with the learned potential PET-MAD, 5 runs (48 atoms): 31 to 72 s each on 16 vCPUs (AMD EPYC, Intel Xeon).", "rev-vdW-DF2 relaxation of a slab in VASP, with the learned potential PET-MAD choosing the steps, 7 runs (48 atoms): 224 to 388 s each on 16 vCPUs (AMD EPYC, Intel Xeon).", "rev-vdW-DF2 single point on a slab in VASP, with Bader's charges by critic2, 5 runs (48 atoms): 305 to 515 s each on 16 vCPUs (AMD EPYC, Intel Xeon).", "RPBE, BEEF-vdW and r²SCAN+rVV10 single points on a slab in VASP, 5 runs (48 atoms): 1,618 to 3,443 s each on 16 vCPUs (AMD EPYC, Intel Xeon).", "rev-vdW-DF2 test for spin in VASP, 5 runs (48 atoms): 600 to 867 s each on 16 vCPUs (AMD EPYC).", "rev-vdW-DF2 relaxation of a molecule, and its single points in four functionals, in VASP, 2 runs (2 to 4 atoms): 132 to 344 s each on 16 vCPUs (AMD EPYC)."]}